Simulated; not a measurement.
{"formula": "La5MgRe3O16", "space_group": "P-1", "property": "band gap", "method": {"name": "HSE06, without phonons or spin–orbit coupling", "program": "dft", "known_error": "In our one test on a magnet of a 4d or 5d metal HSE06's gap was about 2 eV wider than the measured one, and in 44 magnetic insulators of 3d metals it missed by 0.7 eV on average."}, "notes": ["Whether the gap is direct is judged in the zone of the magnetic cell, which is twice as large as the crystal's primitive cell and folds its bands.", "Spin–orbit coupling, which is left out, may change this gap.", "An atomic sphere holds only a third to three quarters of a 4d or 5d ion's spin.", "The remaining notes are on the crystal's structure and ground state.", "The magnetic orders were compared without spin–orbit coupling, which is strong on Re, and can change which is lowest.", "r²SCAN can choose the wrong magnetic order, or give one to a crystal that really has none."], "caution": "Some of these results are doubtful; see the notes after them.", "values": {"band_gap_eV": 1.52, "gap_type": "indirect, but nearly direct", "least_direct_gap_eV": 1.54, "band_gap_with_spin_orbit_eV": null, "sizes_of_the_largest_moments_within_atomic_spheres_μB": {"Re": 0.88}}, "structure": {"cell": {"a": 5.637, "b": 5.638, "c": 10.17, "alpha": 93.47, "beta": 93.28, "gamma": 90.87}, "sites": [["La", "1a", 0, 0, 0], ["La", "2i", 0.0325, 0.5066, 0.7036], ["La", "2i", 0.4857, 0.9738, 0.3036], ["Mg", "1h", 0.5, 0.5, 0.5], ["Re", "1b", 0, 0, 0.5], ["Re", "2i", 0.4447, 0.4439, 0.105], ["O", "2i", 0.0726, 0.0742, 0.6847], ["O", "2i", 0.1917, 0.28, 0.4639], ["O", "2i", 0.2249, 0.2207, 0.1749], ["O", "2i", 0.2289, 0.6956, 0.1341], ["O", "2i", 0.2961, 0.8002, 0.499], ["O", "2i", 0.2975, 0.7647, 0.8655], ["O", "2i", 0.3099, 0.3051, 0.935], ["O", "2i", 0.4581, 0.4577, 0.6987]], "relaxed_in": "r²SCAN", "starting_structure": "a measured one from the Crystallography Open Database"}, "ground_state": {"method": "r²SCAN", "program": "dft", "energy_above_hull_meV_per_atom": 9, "band_gap_eV": 0.5, "band_gap_with_spin_orbit_eV": 0.49, "magnetic_order": "antiferromagnetic"}, "notes_on_the_results": {"notes": ["HSE06 can hold up moments and open a false gap in a compound of a 4d or 5d metal that is really a metal, as many ruthenates and molybdates are.", "HSE06 with spin–orbit coupling isn't set up here for magnets. The change that the coupling makes in r²SCAN would leave a gap of 1.52 eV, but what it does to this partly filled shell there needn't hold in HSE06."]}, "run_times": {"this_property": ["HSE06 single point with band energies (50 atoms, 12 k-points, bands at 4 k-points, spin-polarised): 4.0 min on 32 vCPUs (AMD EPYC)."]}}